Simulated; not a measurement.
{"formula": "Ba3In(BO3)3", "space_group": "R-3", "property": "lattice thermal conductivity", "of": {"temperature_K": 600}, "method": {"name": "the phonons' Boltzmann equation with three-phonon, four-phonon and isotope scattering, and wave-like tunnelling between branches, on forces from r²SCAN", "program": "The DFT code, phono3py 4.13 and FourPhonon 1.3, with our own scripts for the force constants", "known_error": "In our test of r²SCAN near 300 K on 7 crystals with such strongly damped phonons, it was typically a factor of 1.4 from the measured value, and mostly too low."}, "notes": ["The crystal is taken as perfectly ordered, and any mixing of its elements on one kind of site, as in a solid solution, would usually lower the conductivity, and greatly if their masses differ widely.", "The conductivity is a mean over directions, for the perfect lattice as it is at 0 K, whether or not that survives to this temperature.", "The force constants were fitted to the forces in 48 randomly displaced supercells, with Born charges found by perturbation theory with r²SCAN.", "The strongest bonds set the cubic forces' share, which says little of a loosely held atom.", "The carriers' medians are weighted by the heat that each mode carries, and that of the free path needn't be the product of the other two. These medians follow whichever modes still carry the heat, so more scattering can raise them.", "Branches are counted from the lowest at each wavevector.", "The phonons' mesh has 135 wavevectors, and a listed mode's share of the heat is that of all its equivalent wavevectors together. The modes nearest Γ also stand for the longer waves that the mesh misses, so their shares, and those of the lowest frequencies, depend on the mesh.", "Tunnelling between branches is in the conductivity, and is left out of the shares of the heat and of the medians.", "The grains' walls are taken to scatter every phonon. The values by axis within one grain have the bulk crystal's tunnelling.", "An element's sites are numbered in the order in which the structure lists them.", "Wavevectors q are in the reciprocal axes of the conventional cell.", "The remaining notes are on the crystal's structure and ground state.", "The gap in r²SCAN is typically 20 to 30% too narrow, by our tests."], "caution": "Some of these results are doubtful; see the notes after them.", "structure": {"cell": {"a": 12.781, "c": 9.401}, "sites": [["Ba", "18f", 0.0388, 0.4701, 0.3055], ["In", "3a", 0, 0, 0], ["In", "3b", 0, 0, 0.5], ["B", "18f", 0.0553, 0.1864, 0.235], ["O", "18f", 0.0114, 0.2579, 0.1866], ["O", "18f", 0.032, 0.8834, 0.1451], ["O", "18f", 0.0496, 0.1621, 0.3799]], "relaxed_in": "r²SCAN", "starting_structure": "a calculated one from the Materials Project"}, "values": {"conductivity_W_per_m_K": 1.5, "conductivity_by_axis_W_per_m_K": {"a": 1.3, "b": 1.3, "c": 1.7}, "isotopically_pure_conductivity_W_per_m_K": 1.5, "conductivity_in_100_nm_grains_W_per_m_K": 1.3, "conductivity_by_axis_within_one_100_nm_grain_W_per_m_K": {"a": 1.2, "b": 1.2, "c": 1.4}, "frequency_below_which_heat_is_carried_in_100_nm_grains_cm-1": {"50%": 47, "90%": 126}, "percent_of_heat_by_the_lowest_three_branches_in_100_nm_grains": 81, "lattice_thermal_diffusivity_mm2_per_s": 0.56, "isochoric_heat_capacity_MJ_per_m3_K": 2.61, "heat_carriers": {"median_free_path_nm": 18, "median_speed_km_per_s": 2.6, "median_lifetime_ps": 5.9, "percent_of_heat_capacity_that_carries_half_the_heat": 0.42}, "frequency_below_which_heat_is_carried_cm-1": {"50%": 47, "90%": 105}, "percent_of_heat_by_frequency_cm-1": {"0 to 40": 34, "40 to 60": 39, "60 to 80": 14, "80 to 100": 3, "100 to 120": 2, "120 to 140": 2, "140 to 160": 1, "160 to 180": 0, "over 180": 5}, "percent_of_heat_by_branch": {"1": 27, "2": 28, "3": 30, "4": 1, "5": 1, "6": 1, "7 to 96": 12}, "modes_that_carry_the_most_heat": [{"branch": 3, "at": "q = (1/3, 0, 0)", "equivalent_wavevectors": 6, "frequency_cm-1": 47, "speed_km_per_s": 4.4, "lifetime_ps": 6.7, "percent_of_heat": 10.4}, {"branch": 3, "at": "q = (0, 0, 1/5)", "equivalent_wavevectors": 2, "frequency_cm-1": 41, "speed_km_per_s": 5.5, "lifetime_ps": 15, "percent_of_heat": 8.2}, {"branch": 2, "at": "q = (1/3, 0, 0)", "equivalent_wavevectors": 6, "frequency_cm-1": 31, "speed_km_per_s": 3.0, "lifetime_ps": 8.3, "percent_of_heat": 5.9}, {"branch": 3, "at": "q = (1/3, 0, 1/5)", "equivalent_wavevectors": 6, "frequency_cm-1": 61, "speed_km_per_s": 4.3, "lifetime_ps": 4.5, "percent_of_heat": 5.3}, {"branch": 2, "at": "q = (0, 1/3, 1/5)", "equivalent_wavevectors": 6, "frequency_cm-1": 34, "speed_km_per_s": 2.6, "lifetime_ps": 12, "percent_of_heat": 5.2}, {"branch": 1, "at": "q = (1/3, 0, 0)", "equivalent_wavevectors": 6, "frequency_cm-1": 24, "speed_km_per_s": 2.4, "lifetime_ps": 11, "percent_of_heat": 4.9}, {"branch": 1, "at": "q = (0, 1/3, 1/5)", "equivalent_wavevectors": 6, "frequency_cm-1": 32, "speed_km_per_s": 2.6, "lifetime_ps": 11, "percent_of_heat": 4.8}, {"branch": 3, "at": "q = (0, 1/3, 1/5)", "equivalent_wavevectors": 6, "frequency_cm-1": 61, "speed_km_per_s": 4.5, "lifetime_ps": 3.7, "percent_of_heat": 4.7}], "heat_capacity_weighted_anharmonic_linewidth_percent_of_frequency": 6.0, "cubic_forces_at_classical_thermal_displacements_percent_of_harmonic": 19, "four_phonon_percent_of_heat_carrying_phonons_scattering": 10, "tunnelling_percent_of_conductivity": 30}, "ground_state": {"method": "r²SCAN", "program": "dft", "energy_above_hull_meV_per_atom": 0, "magnetic_order": "none"}, "notes_on_the_results": {"notes": ["The conductivity would be 9% higher without four-phonon scattering, and unchanged in the relaxation-time approximation.", "Our own correction for the longest sound waves, which phono3py's mesh samples poorly, gives 16% of the conductivity.", "Tunnelling isn't calculated again for the mean values without four-phonon scattering, with one isotope of each element and in grains, but is held at 0.44 W/(m K).", "By the fitted force constants, the lowest optical mode at Γ is 76 cm⁻¹, moving the atoms mostly perpendicular to c, with 97% of its kinetic energy on Ba; and the lowest mode of the waves that double the cell, at q = (1/2, 0, 1/2), is 50 cm⁻¹, with 71% of its kinetic energy on Ba, 14% on O and 12% on In (12% on In2).", "At 600 K its phonons are strongly damped. Heat then also shifts their frequencies, which is left out, and can change the value by a third or more.", "A separate calculation of its harmonic spectrum, by frozen waves, found no imaginary mode at its own wavevectors."]}, "run_times": {"this_property": ["Drawing of randomly displaced supercells: 3 s on 4 vCPUs (AMD EPYC).", "r²SCAN single point, 52 runs: from 8 s (96 atoms, 2 k-points) to 53 s (160 atoms, 2×2×2 k-mesh) on 16 vCPUs (AMD EPYC), summing to 15 min.", "r²SCAN DFPT permittivity and Born charges with their ground state (32 atoms, 3×3×3 k-mesh, further k-points of its own for the field's response): 26 s on 16 vCPUs (AMD EPYC).", "phono3py and FourPhonon, phonon Boltzmann transport with three-phonon scattering and randomly sampled four-phonon processes, after a fit of force constants to given forces (32 atoms, 135 three-phonon q-points): 5.4 min on 16 vCPUs (Intel Xeon).", "Together these used 5.6 vCPU-hours."]}}